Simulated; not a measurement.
{"formula": "Zn2CoO4", "space_group": "P4_122", "property": "altermagnetism and spin splitting", "method": {"name": "r²SCAN+U (U = 2.3 eV on Co)", "program": "dft", "known_error": "Its classing of a given order agreed with a second analysis for all 137 antiferromagnets in our tests, and r²SCAN overstated the largest splitting by 40% in the one metal that we set against photoemission (Yang et al., arXiv:2405.12575)."}, "notes": ["The remaining notes are on the crystal's structure and ground state.", "In our tests on oxides, the gap in r²SCAN with a U missed measured ones by 0.5 eV on average, and was about as often too wide as too narrow.", "r²SCAN+U can choose the wrong magnetic order, or give one to a crystal that really has none."], "values": {"is_altermagnet": true, "largest_spin_moment_within_a_sphere_μB": 1.0, "wave_type": "d", "mean_splitting_in_the_top_1_eV_of_filled_states_eV": 0.031, "mean_splitting_in_the_bottom_1_eV_of_empty_states_eV": 0.02, "largest_splitting_in_those_filled_states_eV": 0.263, "is_clearly_below_other_sorts_of_order": true, "best_other_order_less_best_altermagnet_meV_per_magnetic_atom": 1.1}, "structure": {"cell": {"a": 5.862, "c": 8.211}, "sites": [["Zn", "4a", 0, 0.25, 0], ["Zn", "4c", 0.2505, 0.2505, 0.375], ["Co", "4b", 0.5, 0.2574, 0], ["O", "8d", 0.033, 0.2735, 0.7498], ["O", "8d", 0.2718, 0.4824, 0.9813]], "relaxed_in": "r²SCAN+U (U = 2.3 eV on Co)", "starting_structure": "a calculated one from the Alexandria database"}, "ground_state": {"method": "r²SCAN+U", "program": "dft", "energy_above_hull_meV_per_atom": 79, "magnetic_order": "antiferromagnetic"}, "notes_on_the_results": {"notes": ["In the calculated order, spins are opposed in all of the Co–Co pairs at 2.87 Å. The real crystal's pattern can be another.", "It is an altermagnet, of d-wave type. No translation or inversion takes one spin's atoms to the other's, but a fourfold screw rotation does. So the two spins' bands are split, with a sign that changes across two surfaces through Γ. Of the orders that were searched, the best that isn't an altermagnet lies 1.9 meV per Co higher. That compares the best order of each sort on the structure and k-points of the search's rougher runs, and so leaves out what each gains by relaxing. An order that alternates from cell to cell is no altermagnet. For each of the 5 distinct ways to double the cell, the one that is most like this order was also run, with no atom moved from this order's own relaxed structure. The lowest of those, which alternates across the (100) planes, lies 1.1 meV per Co higher. The energy that is given for the best other order counts the lowest of the doubled cells too.", "The splittings leave out spin–orbit coupling, and are between each band and the same band of the other spin at its k-point. A mean splitting is over a mesh of 251 k-points that is skewed to keep off the planes where symmetry allows no splitting. The largest splitting found in the top 1 eV of the filled states is 0.26 eV, between −0.79 and −0.53 eV from the valence top, at a point near k = (0.29, 0, 0). Bands are paired in order of energy, which understates a splitting where they cross. Here k is in the reciprocal axes of the conventional cell."]}, "run_times": {"this_property": ["r²SCAN+U single point with band energies (28 atoms, 150 k-points, bands at 125 k-points, spin-polarised): 91 s on 16 vCPUs (AMD EPYC).", "r²SCAN+U single point, 6 runs (spin-polarised): from 24 s (28 atoms, 64 k-points) to 1.8 min (56 atoms, 32 k-points) on 16 vCPUs (AMD EPYC), summing to 5.9 min.", "Together these used 2.0 vCPU-hours."]}}